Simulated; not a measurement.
{"material": "amorphous GaLuO₃ on 4H-SiC", "family": "amorphous insulators on GaN and silicon carbide", "design": {"channel": "4H-SiC", "host": "Ga", "guest": "Lu", "share": 0.5, "nitrogen": 0}, "what": "one periodic stack of amorphous GaLuO₃ and 4H-SiC(0001), with two interfaces", "formula": "Ga21Lu21C120H24O75Si120", "method": "Quenched from the melt with the learned potential PET-MAD, and partly relaxed in r²SCAN with the channel's inner planes held. The barriers use this stack's line-up, HSE06 edges for the channel, and dielectric-dependent PBE0 edges for the vibrating glass. The channel is two mirrored halves, whose backs are capped with hydrogen and face each other across a gap.", "check_against_measurements": {"summary": "Barriers for holes were compared with 18 photoemission values from three groups, mostly of simple oxides on GaN. A change of insulator within one group's values was 0.63 eV off, against 1.03 eV for predicting no change, but among the metal oxides alone it was hardly better than predicting no change. Barriers for electrons failed the same check (1.6 eV off, no better than no change), and oxynitrides, the interface's own dipole and the other properties are unchecked.", "properties": {"barrier for holes": {"bar": "missed, with an error in a change of 0.63 eV, where 0.5 was allowed and predicting no change gives 1.03", "least_change_taken_as_resolved": "0.65 eV"}}, "failed": {"barrier for electrons": "an error in a change of 1.63 eV, against a bar of 0.50 and 1.60 for predicting no change"}}, "known_limit": "Against 12 measured cases on GaN and SiC, ten of this method's conduction edges were within about 0.8 eV, as often high as low. MgO's was about 3 eV too low, and that of an oxide of Al and Ti 1.5 eV too high. So a change in the barrier for electrons between insulators was no better than predicting none.", "caveats": ["By our own rule, a cell is partly crystallised if its cations' strongest Bragg peak is over half a perfect crystal's. Glassy ones have 0.15 to 0.4 of it, and some lie between.", "The hybrid's gaps of these glasses can miss those of real films by about 2 eV either way. Silica's is 9.9 eV against a measured 8.9 (Afanas'ev and Stesmans, 2000), and MgO's barriers on GaN are 2.3 eV for holes and 0.1 for electrons, against a measured 1.2 and 2.8 (Supardan and colleagues, 2019)."], "quench_ps": 13.8, "partly_crystallised": false, "strongest_bragg_peak_of_the_cations": 0.253, "barriers_ev": {"electrons": -0.499, "holes": 2.586}, "r2scan_gap_at_one_k_point_ev": 2.175, "largest_force_left_ev_angstrom": 0.105, "structure_from_learned_potential": {"lattice_angstrom": [[9.228, 5.328, 0.0], [-9.228, 5.328, 0.0], [0.0, 0.0, 45.619]], "sites_fractional": [["Si", 0.9976, 0.5059, 0.5989], ["Si", 0.1684, 0.838, 0.602], ["Si", 0.0016, 0.0054, 0.6014], ["Si", 0.1627, 0.3372, 0.6012], ["Si", 0.3331, 0.6674, 0.6021], ["Si", 0.3324, 0.172, 0.6025], ["Si", 0.5024, 0.5044, 0.6002], ["Si", 0.6678, 0.8372, 0.6009], ["Si", 0.4985, 0.0049, 0.6021], ["Si", 0.6707, 0.3413, 0.6002], ["Si", 0.8339, 0.6741, 0.5993], ["Si", 0.8329, 0.169, 0.6001], ["C", 0.1685, 0.6707, 0.5875], ["C", 0.333, 0.0056, 0.5879], ["C", 0.1665, 0.1712, 0.5878], ["C", 0.3329, 0.5014, 0.5875], ["C", 0.4996, 0.8364, 0.5881], ["C", 0.5003, 0.3359, 0.5875], ["C", 0.6668, 0.6713, 0.5864], ["C", 0.8344, 0.0027, 0.5869], ["C", 0.6668, 0.1712, 0.5873], ["C", 0.8329, 0.5071, 0.5857], ["C", 0.0019, 0.839, 0.5872], ["C", 0.9982, 0.3374, 0.5865], ["Si", 0.1676, 0.6677, 0.5459], ["Si", 0.3333, 0.0012, 0.5462], ["Si", 0.1667, 0.1672, 0.546], ["Si", 0.3331, 0.5001, 0.5459], ["Si", 0.4997, 0.8338, 0.5462], ["Si", 0.4996, 0.3331, 0.5458], ["Si", 0.6666, 0.6675, 0.5452], ["Si", 0.8335, 0.0002, 0.5456], ["Si", 0.6664, 0.1672, 0.5458], ["Si", 0.833, 0.5011, 0.5449], ["Si", 0.0006, 0.8346, 0.5457], ["Si", 0.9998, 0.3338, 0.5454], ["C", 0.1667, 0.5, 0.5318], ["C", 0.3333, 0.8333, 0.5318], ["C", 0.1667, 1.0, 0.5318], ["C", 0.3333, 0.3333, 0.5318], ["C", 0.5, 0.6667, 0.5318], ["C", 0.5, 0.1667, 0.5318], ["C", 0.6667, 0.5, 0.5318], ["C", 0.8333, 0.8333, 0.5318], ["C", 0.6667, 1.0, 0.5318], ["C", 0.8333, 0.3333, 0.5318], ["C", 0.0, 0.6667, 0.5318], ["C", 0.0, 0.1667, 0.5318], ["Si", 0.1667, 0.5, 0.4903], ["Si", 0.3333, 0.8333, 0.4903], ["Si", 0.1667, 1.0, 0.4903], ["Si", 0.3333, 0.3333, 0.4903], ["Si", 0.5, 0.6667, 0.4903], ["Si", 0.5, 0.1667, 0.4903], ["Si", 0.6667, 0.5, 0.4903], ["Si", 0.8333, 0.8333, 0.4903], ["Si", 0.6667, 1.0, 0.4903], ["Si", 0.8333, 0.3333, 0.4903], ["Si", 0.0, 0.6667, 0.4903], ["Si", 0.0, 0.1667, 0.4903], ["C", 0.1667, 0.6667, 0.4765], ["C", 0.3333, 0.0, 0.4765], ["C", 0.1667, 0.1667, 0.4765], ["C", 0.3333, 0.5, 0.4765], ["C", 0.5, 0.8333, 0.4765], ["C", 0.5, 0.3333, 0.4765], ["C", 0.6667, 0.6667, 0.4765], ["C", 0.8333, 0.0, 0.4765], ["C", 0.6667, 0.1667, 0.4765], ["C", 0.8333, 0.5, 0.4765], ["C", 0.0, 0.8333, 0.4765], ["C", 0.0, 0.3333, 0.4765], ["Si", 0.1667, 0.6667, 0.4351], ["Si", 0.3333, 0.0, 0.4351], ["Si", 0.1667, 0.1667, 0.4351], ["Si", 0.3333, 0.5, 0.4351], ["Si", 0.5, 0.8333, 0.4351], ["Si", 0.5, 0.3333, 0.4351], ["Si", 0.6667, 0.6667, 0.4351], ["Si", 0.8333, 0.0, 0.4351], ["Si", 0.6667, 0.1667, 0.4351], ["Si", 0.8333, 0.5, 0.4351], ["Si", 0.0, 0.8333, 0.4351], ["Si", 0.0, 0.3333, 0.4351], ["C", 1.0, 0.5, 0.4215], ["C", 0.1667, 0.8333, 0.4215], ["C", 0.0, 0.0, 0.4215], ["C", 0.1667, 0.3333, 0.4215], ["C", 0.3333, 0.6667, 0.4215], ["C", 0.3333, 0.1667, 0.4215], ["C", 0.5, 0.5, 0.4215], ["C", 0.6667, 0.8333, 0.4215], ["C", 0.5, 1.0, 0.4215], ["C", 0.6667, 0.3333, 0.4215], ["C", 0.8333, 0.6667, 0.4215], ["C", 0.8333, 0.1667, 0.4215], ["Si", 1.0, 0.5, 0.3799], ["Si", 0.1667, 0.8333, 0.3799], ["Si", 0.0, 0.0, 0.3799], ["Si", 0.1667, 0.3333, 0.3799], ["Si", 0.3333, 0.6667, 0.3799], ["Si", 0.3333, 0.1667, 0.3799], ["Si", 0.5, 0.5, 0.3799], ["Si", 0.6667, 0.8333, 0.3799], ["Si", 0.5, 1.0, 0.3799], ["Si", 0.6667, 0.3333, 0.3799], ["Si", 0.8333, 0.6667, 0.3799], ["Si", 0.8333, 0.1667, 0.3799], ["C", 0.1667, 0.6667, 0.3661], ["C", 0.3333, 0.0, 0.3661], ["C", 0.1667, 0.1667, 0.3661], ["C", 0.3333, 0.5, 0.3661], ["C", 0.5, 0.8333, 0.3661], ["C", 0.5, 0.3333, 0.3661], ["C", 0.6667, 0.6667, 0.3661], ["C", 0.8333, 0.0, 0.3661], ["C", 0.6667, 0.1667, 0.3661], ["C", 0.8333, 0.5, 0.3661], ["C", 0.0, 0.8333, 0.3661], ["C", 0.0, 0.3333, 0.3661], ["H", 0.1667, 0.6667, 0.3427], ["H", 0.3333, 0.0, 0.3427], ["H", 0.1667, 0.1667, 0.3427], ["H", 0.3333, 0.5, 0.3427], ["H", 0.5, 0.8333, 0.3427], ["H", 0.5, 0.3333, 0.3427], ["H", 0.6667, 0.6667, 0.3427], ["H", 0.8333, 0.0, 0.3427], ["H", 0.6667, 0.1667, 0.3427], ["H", 0.8333, 0.5, 0.3427], ["H", 0.0, 0.8333, 0.3427], ["H", 0.0, 0.3333, 0.3427], ["Si", 0.9988, 0.497, 0.9995], ["Si", 0.1638, 0.8335, 0.9996], ["Si", 0.9939, 0.9994, 0.9994], ["Si", 0.1655, 0.3343, 0.9988], ["Si", 0.3315, 0.667, 0.9989], ["Si", 0.3361, 0.1704, 0.0002], ["Si", 0.4976, 0.5015, 0.001], ["Si", 0.6624, 0.8379, 0.0001], ["Si", 0.4967, 0.9998, 0.9997], ["Si", 0.6683, 0.336, 0.0005], ["Si", 0.832, 0.6677, 0.001], ["Si", 0.8323, 0.1668, 0.999], ["C", 0.1655, 0.6664, 0.013], ["C", 0.3313, 0.001, 0.0135], ["C", 0.1657, 0.1674, 0.0126], ["C", 0.3305, 0.5006, 0.0132], ["C", 0.4955, 0.8332, 0.0138], ["C", 0.5013, 0.3366, 0.0142], ["C", 0.6647, 0.6697, 0.0134], ["C", 0.8295, 0.0007, 0.014], ["C", 0.6654, 0.167, 0.0131], ["C", 0.8341, 0.5014, 0.0141], ["C", 0.9981, 0.8347, 0.0137], ["C", 0.9993, 0.332, 0.0135], ["Si", 0.1667, 0.6666, 0.0547], ["Si", 0.3329, 0.0, 0.055], ["Si", 0.1663, 0.1668, 0.0546], ["Si", 0.3323, 0.5, 0.055], ["Si", 0.499, 0.8332, 0.0551], ["Si", 0.5003, 0.3338, 0.0554], ["Si", 0.6664, 0.6675, 0.0552], ["Si", 0.8326, 0.0002, 0.0551], ["Si", 0.6666, 0.1665, 0.0548], ["Si", 0.8337, 0.5002, 0.0553], ["Si", 0.9999, 0.8338, 0.0551], ["Si", 1.0, 0.3329, 0.0549], ["C", 0.1667, 0.5, 0.0689], ["C", 0.3333, 0.8333, 0.0689], ["C", 0.1667, 1.0, 0.0689], ["C", 0.3333, 0.3333, 0.0689], ["C", 0.5, 0.6667, 0.0689], ["C", 0.5, 0.1667, 0.0689], ["C", 0.6667, 0.5, 0.0689], ["C", 0.8333, 0.8333, 0.0689], ["C", 0.6667, 1.0, 0.0689], ["C", 0.8333, 0.3333, 0.0689], ["C", 0.0, 0.6667, 0.0689], ["C", 0.0, 0.1667, 0.0689], ["Si", 0.1667, 0.5, 0.1104], ["Si", 0.3333, 0.8333, 0.1104], ["Si", 0.1667, 1.0, 0.1104], ["Si", 0.3333, 0.3333, 0.1104], ["Si", 0.5, 0.6667, 0.1104], ["Si", 0.5, 0.1667, 0.1104], ["Si", 0.6667, 0.5, 0.1104], ["Si", 0.8333, 0.8333, 0.1104], ["Si", 0.6667, 1.0, 0.1104], ["Si", 0.8333, 0.3333, 0.1104], ["Si", 0.0, 0.6667, 0.1104], ["Si", 0.0, 0.1667, 0.1104], ["C", 0.1667, 0.6667, 0.1242], ["C", 0.3333, 0.0, 0.1242], ["C", 0.1667, 0.1667, 0.1242], ["C", 0.3333, 0.5, 0.1242], ["C", 0.5, 0.8333, 0.1242], ["C", 0.5, 0.3333, 0.1242], ["C", 0.6667, 0.6667, 0.1242], ["C", 0.8333, 0.0, 0.1242], ["C", 0.6667, 0.1667, 0.1242], ["C", 0.8333, 0.5, 0.1242], ["C", 0.0, 0.8333, 0.1242], ["C", 0.0, 0.3333, 0.1242], ["Si", 0.1667, 0.6667, 0.1656], ["Si", 0.3333, 0.0, 0.1656], ["Si", 0.1667, 0.1667, 0.1656], ["Si", 0.3333, 0.5, 0.1656], ["Si", 0.5, 0.8333, 0.1656], ["Si", 0.5, 0.3333, 0.1656], ["Si", 0.6667, 0.6667, 0.1656], ["Si", 0.8333, 0.0, 0.1656], ["Si", 0.6667, 0.1667, 0.1656], ["Si", 0.8333, 0.5, 0.1656], ["Si", 0.0, 0.8333, 0.1656], ["Si", 0.0, 0.3333, 0.1656], ["C", 1.0, 0.5, 0.1793], ["C", 0.1667, 0.8333, 0.1793], ["C", 0.0, 0.0, 0.1793], ["C", 0.1667, 0.3333, 0.1793], ["C", 0.3333, 0.6667, 0.1793], ["C", 0.3333, 0.1667, 0.1793], ["C", 0.5, 0.5, 0.1793], ["C", 0.6667, 0.8333, 0.1793], ["C", 0.5, 1.0, 0.1793], ["C", 0.6667, 0.3333, 0.1793], ["C", 0.8333, 0.6667, 0.1793], ["C", 0.8333, 0.1667, 0.1793], ["Si", 1.0, 0.5, 0.2208], ["Si", 0.1667, 0.8333, 0.2208], ["Si", 0.0, 0.0, 0.2208], ["Si", 0.1667, 0.3333, 0.2208], ["Si", 0.3333, 0.6667, 0.2208], ["Si", 0.3333, 0.1667, 0.2208], ["Si", 0.5, 0.5, 0.2208], ["Si", 0.6667, 0.8333, 0.2208], ["Si", 0.5, 1.0, 0.2208], ["Si", 0.6667, 0.3333, 0.2208], ["Si", 0.8333, 0.6667, 0.2208], ["Si", 0.8333, 0.1667, 0.2208], ["C", 0.1667, 0.6667, 0.2346], ["C", 0.3333, 0.0, 0.2346], ["C", 0.1667, 0.1667, 0.2346], ["C", 0.3333, 0.5, 0.2346], ["C", 0.5, 0.8333, 0.2346], ["C", 0.5, 0.3333, 0.2346], ["C", 0.6667, 0.6667, 0.2346], ["C", 0.8333, 0.0, 0.2346], ["C", 0.6667, 0.1667, 0.2346], ["C", 0.8333, 0.5, 0.2346], ["C", 0.0, 0.8333, 0.2346], ["C", 0.0, 0.3333, 0.2346], ["H", 0.1667, 0.6667, 0.2581], ["H", 0.3333, 0.0, 0.2581], ["H", 0.1667, 0.1667, 0.2581], ["H", 0.3333, 0.5, 0.2581], ["H", 0.5, 0.8333, 0.2581], ["H", 0.5, 0.3333, 0.2581], ["H", 0.6667, 0.6667, 0.2581], ["H", 0.8333, 0.0, 0.2581], ["H", 0.6667, 0.1667, 0.2581], ["H", 0.8333, 0.5, 0.2581], ["H", 0.0, 0.8333, 0.2581], ["H", 0.0, 0.3333, 0.2581], ["O", 0.1981, 0.5445, 0.8957], ["Lu", 0.4467, 0.5252, 0.7248], ["Lu", 0.6588, 0.0226, 0.6662], ["Lu", 0.0506, 0.3526, 0.8741], ["Lu", 0.9656, 0.3462, 0.6647], ["O", 0.5029, 0.0122, 0.6374], ["O", 0.0215, 0.6095, 0.7931], ["O", 0.9943, 0.4893, 0.964], ["O", 0.6264, 0.5277, 0.752], ["O", 0.1497, 0.015, 0.7565], ["O", 0.7172, 0.4849, 0.6923], ["Ga", 0.5147, 0.3542, 0.7697], ["O", 0.0681, 0.2974, 0.699], ["O", 0.9508, 0.2299, 0.9106], ["Lu", 0.1746, 0.2174, 0.7767], ["Ga", 0.7508, 0.1143, 0.8429], ["Ga", 0.9624, 0.9774, 0.8303], ["O", 0.3892, 0.3602, 0.797], ["O", 0.8396, 0.1695, 0.9632], ["Lu", 0.2702, 0.7588, 0.8779], ["O", 0.4603, 0.1501, 0.765], ["O", 0.6458, 0.8384, 0.9638], ["O", 0.9425, 0.7251, 0.7439], ["O", 0.3598, 0.182, 0.9644], ["O", 0.3602, 0.8245, 0.7796], ["Ga", 0.7018, 0.8912, 0.7205], ["O", 0.9273, 0.7973, 0.689], ["O", 0.3403, 0.6656, 0.9619], ["O", 0.5107, 0.7128, 0.9127], ["O", 0.924, 0.8166, 0.8065], ["O", 0.3327, 0.6548, 0.6379], ["Lu", 0.7341, 0.7352, 0.7746], ["O", 0.7974, 0.7205, 0.8987], ["Ga", 0.6987, 0.5216, 0.885], ["O", 0.2418, 0.8504, 0.7247], ["O", 0.0032, 0.0076, 0.6381], ["O", 0.8085, 0.9627, 0.6869], ["O", 0.5302, 0.1999, 0.9171], ["Lu", 0.2892, 0.9988, 0.9317], ["O", 0.5156, 0.5125, 0.6362], ["Ga", 0.0198, 0.1631, 0.9421], ["O", 0.1614, 0.1294, 0.923], ["Lu", 0.5166, 0.3282, 0.6672], ["Ga", 0.9823, 0.7756, 0.8779], ["Ga", 0.841, 0.5376, 0.6578], ["O", 0.6005, 0.7457, 0.8089], ["O", 0.8499, 0.6046, 0.8552], ["O", 0.9102, 0.2955, 0.8342], ["Lu", 0.3884, 0.3289, 0.8414], ["O", 0.3736, 0.4105, 0.6829], ["O", 0.8284, 0.667, 0.9649], ["Lu", 0.1695, 0.2047, 0.6699], ["Lu", 0.972, 0.6335, 0.9378], ["O", 0.3041, 0.0571, 0.8815], ["O", 0.0112, 0.9556, 0.8681], ["Ga", 0.4317, 0.5921, 0.6605], ["O", 0.6753, 0.136, 0.8776], ["O", 0.5992, 0.9932, 0.719], ["O", 0.4708, 0.1835, 0.704], ["O", 0.5389, 0.4652, 0.9144], ["Ga", 0.548, 0.1646, 0.8027], ["Lu", 0.3253, 0.5037, 0.9285], ["Ga", 0.5164, 0.3325, 0.9431], ["Lu", 0.6734, 0.6865, 0.9372], ["O", 0.167, 0.3371, 0.9621], ["O", 0.8949, 0.4143, 0.7381], ["O", 0.1255, 0.7784, 0.8478], ["O", 0.1602, 0.0388, 0.7], ["O", 0.4388, 0.7892, 0.8476], ["O", 0.672, 0.3414, 0.9644], ["Lu", 0.3988, 0.7892, 0.7341], ["Lu", 0.9097, 0.3847, 0.7902], ["O", 0.4082, 0.9024, 0.9105], ["O", 0.8347, 0.6833, 0.6362], ["O", 0.3307, 0.189, 0.6388], ["O", 0.0406, 0.3091, 0.7681], ["O", 0.1427, 0.3343, 0.6371], ["O", 0.9775, 0.5056, 0.6346], ["Ga", 0.9922, 0.9128, 0.7248], ["O", 0.1235, 0.1386, 0.8188], ["O", 0.1084, 0.7877, 0.9067], ["O", 0.4945, 0.4981, 0.9647], ["O", 0.7596, 0.2362, 0.6852], ["Ga", 0.8453, 0.8555, 0.6587], ["O", 0.5041, 0.7113, 0.6927], ["Lu", 0.1507, 0.8164, 0.7686], ["O", 0.2607, 0.5554, 0.734], ["Ga", 0.4825, 0.8375, 0.9405], ["O", 0.8346, 0.1653, 0.636], ["O", 0.488, 0.9895, 0.9637], ["O", 0.8553, 0.9315, 0.746], ["Ga", 0.4879, 0.8335, 0.8079], ["O", 0.69, 0.3421, 0.7877], ["Ga", 0.3131, 0.1139, 0.7294], ["Lu", 0.6622, 0.2164, 0.7249], ["O", 0.6194, 0.0436, 0.8106], ["O", 0.3434, 0.2999, 0.7414], ["O", 0.9753, 0.9988, 0.9642], ["Ga", 0.8753, 0.5669, 0.719], ["O", 0.5734, 0.7479, 0.7469], ["O", 0.7927, 0.967, 0.8446], ["O", 0.6797, 0.8401, 0.6372], ["O", 0.1564, 0.8295, 0.9639], ["Ga", 0.9692, 0.6819, 0.8238], ["Lu", 0.7599, 0.2529, 0.927], ["Ga", 0.4995, 0.1279, 0.8784], ["O", 0.561, 0.5237, 0.8576], ["Ga", 0.1655, 0.1138, 0.8842], ["O", 0.4939, 0.2015, 0.8389], ["Ga", 0.0737, 0.401, 0.7319], ["Lu", 0.6105, 0.7466, 0.8582], ["O", 0.169, 0.8396, 0.6371], ["Lu", 0.1387, 0.8225, 0.6811], ["O", 0.9974, 0.585, 0.6867], ["O", 0.2138, 0.2971, 0.8705], ["O", 0.8138, 0.4615, 0.9081], ["O", 0.6856, 0.3675, 0.6362]]}, "structure_after_r2scan": {"lattice_angstrom": [[9.228, 5.328, 0.0], [-9.228, 5.328, 0.0], [0.0, 0.0, 45.619]], "sites_fractional": [["Si", 0.9989, 0.5026, 0.5989], ["Si", 0.1689, 0.8341, 0.6014], ["Si", 0.0022, 0.0017, 0.6009], ["Si", 0.1649, 0.3344, 0.6014], ["Si", 0.3333, 0.664, 0.6021], ["Si", 0.3335, 0.1676, 0.6018], ["Si", 0.503, 0.5004, 0.6001], ["Si", 0.6693, 0.8342, 0.6008], ["Si", 0.5001, 0.0022, 0.6022], ["Si", 0.6716, 0.3377, 0.5996], ["Si", 0.8344, 0.6699, 0.599], ["Si", 0.8344, 0.1663, 0.6], ["C", 0.169, 0.6676, 0.5873], ["C", 0.3342, 0.0019, 0.5878], ["C", 0.1675, 0.1685, 0.5878], ["C", 0.334, 0.4988, 0.5874], ["C", 0.5004, 0.8338, 0.5884], ["C", 0.5014, 0.3328, 0.5873], ["C", 0.6674, 0.668, 0.5865], ["C", 0.8353, 0.0004, 0.5867], ["C", 0.6679, 0.1681, 0.5872], ["C", 0.8342, 0.504, 0.5856], ["C", 0.0021, 0.8356, 0.5871], ["C", 0.0002, 0.3349, 0.5868], ["Si", 0.1676, 0.667, 0.5458], ["Si", 0.3336, 0.0004, 0.5461], ["Si", 0.1668, 0.1669, 0.5459], ["Si", 0.3331, 0.4996, 0.5459], ["Si", 0.4998, 0.8333, 0.5463], ["Si", 0.4998, 0.3327, 0.5457], ["Si", 0.6666, 0.667, 0.5453], ["Si", 0.8336, 0.9998, 0.5455], ["Si", 0.6664, 0.1666, 0.5457], ["Si", 0.8333, 0.5008, 0.5448], ["Si", 0.0005, 0.8339, 0.5456], ["Si", 0.0002, 0.3335, 0.5454], ["C", 0.1667, 0.5, 0.5318], ["C", 0.3333, 0.8333, 0.5318], ["C", 0.1667, 1.0, 0.5318], ["C", 0.3333, 0.3333, 0.5318], ["C", 0.5, 0.6667, 0.5318], ["C", 0.5, 0.1667, 0.5318], ["C", 0.6667, 0.5, 0.5318], ["C", 0.8333, 0.8333, 0.5318], ["C", 0.6667, 1.0, 0.5318], ["C", 0.8333, 0.3333, 0.5318], ["C", 0.0, 0.6667, 0.5318], ["C", 0.0, 0.1667, 0.5318], ["Si", 0.1667, 0.5, 0.4903], ["Si", 0.3333, 0.8333, 0.4903], ["Si", 0.1667, 1.0, 0.4903], ["Si", 0.3333, 0.3333, 0.4903], ["Si", 0.5, 0.6667, 0.4903], ["Si", 0.5, 0.1667, 0.4903], ["Si", 0.6667, 0.5, 0.4903], ["Si", 0.8333, 0.8333, 0.4903], ["Si", 0.6667, 1.0, 0.4903], ["Si", 0.8333, 0.3333, 0.4903], ["Si", 0.0, 0.6667, 0.4903], ["Si", 0.0, 0.1667, 0.4903], ["C", 0.1667, 0.6667, 0.4765], ["C", 0.3333, 0.0, 0.4765], ["C", 0.1667, 0.1667, 0.4765], ["C", 0.3333, 0.5, 0.4765], ["C", 0.5, 0.8333, 0.4765], ["C", 0.5, 0.3333, 0.4765], ["C", 0.6667, 0.6667, 0.4765], ["C", 0.8333, 0.0, 0.4765], ["C", 0.6667, 0.1667, 0.4765], ["C", 0.8333, 0.5, 0.4765], ["C", 0.0, 0.8333, 0.4765], ["C", 0.0, 0.3333, 0.4765], ["Si", 0.1667, 0.6667, 0.4351], ["Si", 0.3333, 0.0, 0.4351], ["Si", 0.1667, 0.1667, 0.4351], ["Si", 0.3333, 0.5, 0.4351], ["Si", 0.5, 0.8333, 0.4351], ["Si", 0.5, 0.3333, 0.4351], ["Si", 0.6667, 0.6667, 0.4351], ["Si", 0.8333, 0.0, 0.4351], ["Si", 0.6667, 0.1667, 0.4351], ["Si", 0.8333, 0.5, 0.4351], ["Si", 0.0, 0.8333, 0.4351], ["Si", 0.0, 0.3333, 0.4351], ["C", 1.0, 0.5, 0.4215], ["C", 0.1667, 0.8333, 0.4215], ["C", 0.0, 0.0, 0.4215], ["C", 0.1667, 0.3333, 0.4215], ["C", 0.3333, 0.6667, 0.4215], ["C", 0.3333, 0.1667, 0.4215], ["C", 0.5, 0.5, 0.4215], ["C", 0.6667, 0.8333, 0.4215], ["C", 0.5, 1.0, 0.4215], ["C", 0.6667, 0.3333, 0.4215], ["C", 0.8333, 0.6667, 0.4215], ["C", 0.8333, 0.1667, 0.4215], ["Si", 1.0, 0.5, 0.3799], ["Si", 0.1667, 0.8333, 0.3799], ["Si", 0.0, 0.0, 0.3799], ["Si", 0.1667, 0.3333, 0.3799], ["Si", 0.3333, 0.6667, 0.3799], ["Si", 0.3333, 0.1667, 0.3799], ["Si", 0.5, 0.5, 0.3799], ["Si", 0.6667, 0.8333, 0.3799], ["Si", 0.5, 1.0, 0.3799], ["Si", 0.6667, 0.3333, 0.3799], ["Si", 0.8333, 0.6667, 0.3799], ["Si", 0.8333, 0.1667, 0.3799], ["C", 0.1667, 0.6667, 0.3661], ["C", 0.3333, 0.0, 0.3661], ["C", 0.1667, 0.1667, 0.3661], ["C", 0.3333, 0.5, 0.3661], ["C", 0.5, 0.8333, 0.3661], ["C", 0.5, 0.3333, 0.3661], ["C", 0.6667, 0.6667, 0.3661], ["C", 0.8333, 0.0, 0.3661], ["C", 0.6667, 0.1667, 0.3661], ["C", 0.8333, 0.5, 0.3661], ["C", 0.0, 0.8333, 0.3661], ["C", 0.0, 0.3333, 0.3661], ["H", 0.1667, 0.6667, 0.3427], ["H", 0.3333, 0.0, 0.3427], ["H", 0.1667, 0.1667, 0.3427], ["H", 0.3333, 0.5, 0.3427], ["H", 0.5, 0.8333, 0.3427], ["H", 0.5, 0.3333, 0.3427], ["H", 0.6667, 0.6667, 0.3427], ["H", 0.8333, 0.0, 0.3427], ["H", 0.6667, 0.1667, 0.3427], ["H", 0.8333, 0.5, 0.3427], ["H", 0.0, 0.8333, 0.3427], ["H", 0.0, 0.3333, 0.3427], ["Si", 0.9981, 0.4945, 0.9993], ["Si", 0.1629, 0.8313, 0.9997], ["Si", 0.9932, 0.9946, 0.0003], ["Si", 0.1645, 0.3302, 0.9997], ["Si", 0.3308, 0.6653, 0.9994], ["Si", 0.3373, 0.168, 0.9999], ["Si", 0.4977, 0.4991, 0.0005], ["Si", 0.6636, 0.8354, 0.0002], ["Si", 0.4955, 0.9957, 0.9994], ["Si", 0.6701, 0.3338, 0.0007], ["Si", 0.8319, 0.6644, 0.0015], ["Si", 0.8332, 0.1636, 0.9998], ["C", 0.1648, 0.6645, 0.0129], ["C", 0.3313, 0.9987, 0.0132], ["C", 0.1664, 0.1641, 0.0127], ["C", 0.3305, 0.4984, 0.0132], ["C", 0.4963, 0.8313, 0.0138], ["C", 0.5019, 0.3346, 0.0138], ["C", 0.6646, 0.6671, 0.0134], ["C", 0.8298, 0.9981, 0.0146], ["C", 0.6646, 0.1635, 0.0128], ["C", 0.8343, 0.4987, 0.0144], ["C", 0.998, 0.8314, 0.0142], ["C", 0.9993, 0.3304, 0.0137], ["Si", 0.1663, 0.6661, 0.0547], ["Si", 0.3329, 0.9996, 0.0549], ["Si", 0.1665, 0.1661, 0.0547], ["Si", 0.3324, 0.4997, 0.055], ["Si", 0.4992, 0.833, 0.0551], ["Si", 0.5005, 0.3336, 0.0552], ["Si", 0.6663, 0.667, 0.0551], ["Si", 0.8324, 0.9996, 0.0554], ["Si", 0.6662, 0.1657, 0.0548], ["Si", 0.8338, 0.4997, 0.0553], ["Si", 0.9998, 0.8331, 0.0553], ["Si", 0.9999, 0.3328, 0.055], ["C", 0.1667, 0.5, 0.0689], ["C", 0.3333, 0.8333, 0.0689], ["C", 0.1667, 1.0, 0.0689], ["C", 0.3333, 0.3333, 0.0689], ["C", 0.5, 0.6667, 0.0689], ["C", 0.5, 0.1667, 0.0689], ["C", 0.6667, 0.5, 0.0689], ["C", 0.8333, 0.8333, 0.0689], ["C", 0.6667, 1.0, 0.0689], ["C", 0.8333, 0.3333, 0.0689], ["C", 0.0, 0.6667, 0.0689], ["C", 0.0, 0.1667, 0.0689], ["Si", 0.1667, 0.5, 0.1104], ["Si", 0.3333, 0.8333, 0.1104], ["Si", 0.1667, 1.0, 0.1104], ["Si", 0.3333, 0.3333, 0.1104], ["Si", 0.5, 0.6667, 0.1104], ["Si", 0.5, 0.1667, 0.1104], ["Si", 0.6667, 0.5, 0.1104], ["Si", 0.8333, 0.8333, 0.1104], ["Si", 0.6667, 1.0, 0.1104], ["Si", 0.8333, 0.3333, 0.1104], ["Si", 0.0, 0.6667, 0.1104], ["Si", 0.0, 0.1667, 0.1104], ["C", 0.1667, 0.6667, 0.1242], ["C", 0.3333, 0.0, 0.1242], ["C", 0.1667, 0.1667, 0.1242], ["C", 0.3333, 0.5, 0.1242], ["C", 0.5, 0.8333, 0.1242], ["C", 0.5, 0.3333, 0.1242], ["C", 0.6667, 0.6667, 0.1242], ["C", 0.8333, 0.0, 0.1242], ["C", 0.6667, 0.1667, 0.1242], ["C", 0.8333, 0.5, 0.1242], ["C", 0.0, 0.8333, 0.1242], ["C", 0.0, 0.3333, 0.1242], ["Si", 0.1667, 0.6667, 0.1656], ["Si", 0.3333, 0.0, 0.1656], ["Si", 0.1667, 0.1667, 0.1656], ["Si", 0.3333, 0.5, 0.1656], ["Si", 0.5, 0.8333, 0.1656], ["Si", 0.5, 0.3333, 0.1656], ["Si", 0.6667, 0.6667, 0.1656], ["Si", 0.8333, 0.0, 0.1656], ["Si", 0.6667, 0.1667, 0.1656], ["Si", 0.8333, 0.5, 0.1656], ["Si", 0.0, 0.8333, 0.1656], ["Si", 0.0, 0.3333, 0.1656], ["C", 1.0, 0.5, 0.1793], ["C", 0.1667, 0.8333, 0.1793], ["C", 0.0, 0.0, 0.1793], ["C", 0.1667, 0.3333, 0.1793], ["C", 0.3333, 0.6667, 0.1793], ["C", 0.3333, 0.1667, 0.1793], ["C", 0.5, 0.5, 0.1793], ["C", 0.6667, 0.8333, 0.1793], ["C", 0.5, 1.0, 0.1793], ["C", 0.6667, 0.3333, 0.1793], ["C", 0.8333, 0.6667, 0.1793], ["C", 0.8333, 0.1667, 0.1793], ["Si", 1.0, 0.5, 0.2208], ["Si", 0.1667, 0.8333, 0.2208], ["Si", 0.0, 0.0, 0.2208], ["Si", 0.1667, 0.3333, 0.2208], ["Si", 0.3333, 0.6667, 0.2208], ["Si", 0.3333, 0.1667, 0.2208], ["Si", 0.5, 0.5, 0.2208], ["Si", 0.6667, 0.8333, 0.2208], ["Si", 0.5, 1.0, 0.2208], ["Si", 0.6667, 0.3333, 0.2208], ["Si", 0.8333, 0.6667, 0.2208], ["Si", 0.8333, 0.1667, 0.2208], ["C", 0.1667, 0.6667, 0.2346], ["C", 0.3333, 0.0, 0.2346], ["C", 0.1667, 0.1667, 0.2346], ["C", 0.3333, 0.5, 0.2346], ["C", 0.5, 0.8333, 0.2346], ["C", 0.5, 0.3333, 0.2346], ["C", 0.6667, 0.6667, 0.2346], ["C", 0.8333, 0.0, 0.2346], ["C", 0.6667, 0.1667, 0.2346], ["C", 0.8333, 0.5, 0.2346], ["C", 0.0, 0.8333, 0.2346], ["C", 0.0, 0.3333, 0.2346], ["H", 0.1667, 0.6667, 0.2581], ["H", 0.3333, 0.0, 0.2581], ["H", 0.1667, 0.1667, 0.2581], ["H", 0.3333, 0.5, 0.2581], ["H", 0.5, 0.8333, 0.2581], ["H", 0.5, 0.3333, 0.2581], ["H", 0.6667, 0.6667, 0.2581], ["H", 0.8333, 0.0, 0.2581], ["H", 0.6667, 0.1667, 0.2581], ["H", 0.8333, 0.5, 0.2581], ["H", 0.0, 0.8333, 0.2581], ["H", 0.0, 0.3333, 0.2581], ["O", 0.1986, 0.5251, 0.8967], ["Lu", 0.464, 0.4953, 0.7232], ["Lu", 0.6663, 0.0122, 0.6651], ["Lu", 0.0462, 0.3348, 0.8747], ["Lu", 0.9705, 0.3401, 0.6652], ["O", 0.5084, 0.0113, 0.6378], ["O", 0.0277, 0.582, 0.7941], ["O", 0.9917, 0.4857, 0.9636], ["O", 0.6476, 0.4923, 0.7518], ["O", 0.169, 0.9861, 0.7561], ["O", 0.717, 0.4753, 0.6919], ["Ga", 0.5315, 0.325, 0.7715], ["O", 0.0726, 0.2788, 0.6982], ["O", 0.9576, 0.2123, 0.9116], ["Lu", 0.1902, 0.19, 0.777], ["Ga", 0.7568, 0.0774, 0.8426], ["Ga", 0.9774, 0.9529, 0.8297], ["O", 0.4044, 0.3179, 0.7991], ["O", 0.8431, 0.1626, 0.964], ["Lu", 0.2914, 0.7323, 0.8778], ["O", 0.4761, 0.1205, 0.7636], ["O", 0.6487, 0.8346, 0.9639], ["O", 0.9506, 0.7004, 0.7429], ["O", 0.3656, 0.178, 0.9639], ["O", 0.3696, 0.7879, 0.7782], ["Ga", 0.7319, 0.8903, 0.7222], ["O", 0.9418, 0.788, 0.6879], ["O", 0.3377, 0.6655, 0.9625], ["O", 0.5036, 0.7004, 0.9149], ["O", 0.9472, 0.7998, 0.804], ["O", 0.3293, 0.6467, 0.6379], ["Lu", 0.7598, 0.7082, 0.771], ["O", 0.8329, 0.6967, 0.9051], ["Ga", 0.7155, 0.5011, 0.8859], ["O", 0.2477, 0.8069, 0.7232], ["O", 0.0047, 0.0011, 0.6377], ["O", 0.8132, 0.9467, 0.6864], ["O", 0.552, 0.1908, 0.9175], ["Lu", 0.2958, 0.993, 0.9318], ["O", 0.512, 0.5005, 0.6361], ["Ga", 0.0219, 0.1495, 0.9436], ["O", 0.1575, 0.1068, 0.9247], ["Lu", 0.5178, 0.2986, 0.667], ["Ga", 0.0005, 0.7618, 0.8788], ["Ga", 0.8394, 0.5271, 0.6573], ["O", 0.609, 0.7044, 0.8036], ["O", 0.8442, 0.6267, 0.8529], ["O", 0.9151, 0.2602, 0.8332], ["Lu", 0.3837, 0.2672, 0.8441], ["O", 0.3748, 0.3773, 0.6829], ["O", 0.8287, 0.6605, 0.9656], ["Lu", 0.1682, 0.1814, 0.6686], ["Lu", 0.9782, 0.6391, 0.9376], ["O", 0.3312, 0.0963, 0.8821], ["O", 0.0249, 0.9375, 0.868], ["Ga", 0.4094, 0.5581, 0.6595], ["O", 0.6925, 0.1143, 0.877], ["O", 0.6128, 0.9714, 0.7212], ["O", 0.4846, 0.158, 0.7038], ["O", 0.5692, 0.4621, 0.9154], ["Ga", 0.555, 0.1219, 0.8019], ["Lu", 0.3195, 0.4981, 0.9322], ["Ga", 0.5253, 0.3199, 0.9424], ["Lu", 0.6774, 0.6782, 0.9371], ["O", 0.1652, 0.3273, 0.963], ["O", 0.9057, 0.3912, 0.7387], ["O", 0.1295, 0.7353, 0.8498], ["O", 0.1785, 0.022, 0.6998], ["O", 0.4492, 0.7407, 0.8453], ["O", 0.6798, 0.3385, 0.9645], ["Lu", 0.4112, 0.7531, 0.7313], ["Lu", 0.9217, 0.356, 0.7904], ["O", 0.4268, 0.909, 0.9063], ["O", 0.8342, 0.6746, 0.6361], ["O", 0.3323, 0.177, 0.6381], ["O", 0.0479, 0.275, 0.768], ["O", 0.1511, 0.3306, 0.6378], ["O", 0.9784, 0.4985, 0.6345], ["Ga", 0.0129, 0.8938, 0.7242], ["O", 0.1439, 0.1099, 0.819], ["O", 0.1363, 0.7844, 0.9066], ["O", 0.4935, 0.4963, 0.9642], ["O", 0.7645, 0.2218, 0.6862], ["Ga", 0.8513, 0.8427, 0.658], ["O", 0.4725, 0.6694, 0.6921], ["Lu", 0.1626, 0.7829, 0.7672], ["O", 0.2768, 0.5185, 0.7371], ["Ga", 0.4913, 0.8351, 0.9408], ["O", 0.8373, 0.1617, 0.6359], ["O", 0.48, 0.9787, 0.963], ["O", 0.8842, 0.9226, 0.7464], ["Ga", 0.497, 0.7967, 0.806], ["O", 0.7007, 0.303, 0.7887], ["Ga", 0.3297, 0.0943, 0.7292], ["Lu", 0.6715, 0.1908, 0.7271], ["O", 0.6302, 0.0025, 0.8091], ["O", 0.3598, 0.2764, 0.7425], ["O", 0.971, 0.9863, 0.9653], ["Ga", 0.8726, 0.5353, 0.7192], ["O", 0.6038, 0.7211, 0.742], ["O", 0.7997, 0.9287, 0.842], ["O", 0.686, 0.8385, 0.637], ["O", 0.1559, 0.8282, 0.9639], ["Ga", 0.9786, 0.6621, 0.8239], ["Lu", 0.7777, 0.2526, 0.9282], ["Ga", 0.509, 0.0922, 0.8808], ["O", 0.5658, 0.4713, 0.8581], ["Ga", 0.1603, 0.1029, 0.886], ["O", 0.4899, 0.1365, 0.838], ["Ga", 0.0869, 0.3731, 0.7326], ["Lu", 0.6269, 0.695, 0.8494], ["O", 0.1679, 0.8315, 0.6366], ["Lu", 0.1461, 0.7962, 0.6801], ["O", 0.9938, 0.5596, 0.6867], ["O", 0.2063, 0.2771, 0.8692], ["O", 0.8462, 0.4491, 0.9033], ["O", 0.6876, 0.36, 0.6358]]}, "definitions": "The barrier for holes is the channel's valence edge less the insulator's, and that for electrons is the insulator's conduction edge less the channel's. By our own rule, the glass's valence edge passes over one filled level for every 20 anions, which in oxides usually puts it 0.2 to 0.7 eV under the highest, and with nitrogen can put it further. Its conduction edge passes over up to as many empty levels that are spread over fewer than ten atoms.", "run_times": ["r²SCAN and HSE06 on the channel's crystal (8 atoms): 8 s on 16 vCPUs (Intel Xeon).", "melt, quench and vibrations of the glass with PET-MAD, 6 runs (110 atoms): 928 to 1,923 s each on 4 vCPUs (Intel Xeon).", "r²SCAN relaxation of the glass in the DFT code, 6 runs (110 atoms): 192 to 613 s each on 16 vCPUs (AMD EPYC, Intel Xeon).", "levels of the glass in the DFT code, once with HSE06 and twice with dielectric-dependent PBE0, 6 runs (110 atoms): 527 to 960 s each on 16 vCPUs (AMD EPYC, Intel Xeon).", "melt and quench of the insulator on the channel with PET-MAD, 10 runs (285 atoms): 599 to 1,773 s each on 16 vCPUs (AMD EPYC, Intel Xeon).", "r²SCAN relaxation of the stack in the DFT code, 10 runs (381 atoms): 177 to 664 s each on 16 vCPUs (AMD EPYC, Intel Xeon)."]}